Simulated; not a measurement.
{"formula": "Ni4PdAlAs", "space_group": "P4/mmm", "property": "electric field gradients and quadrupole couplings", "method": {"name": "r²SCAN", "program": "our DFT code", "known_error": "In our tests on 74 crystals, 83 quadrupole couplings of various elements lay typically 10% from the measured ones, and within 25% four times in five, though small ones can be far off."}, "notes": ["The gradients are for atoms at rest. Vzz is the tensor's principal value of largest size. A coupling is the size of eQVzz/h, for the isotope's tabulated quadrupole moment Q (Stone, IAEA, INDC(NDS)-0833, 2021).", "The gradient at Ni is less sure than the known error says. In our repeats of gradients over 0.3 × 10²¹ V/m² that passed our other checks, our DFT code's and VASP's sizes differed by over a quarter at 17 of 48 sites of Ni and 12 of 44 of Ir, against 4% of all others."], "caution": "Some of these results are doubtful; see the notes after them.", "structure": {"cell": {"a": 3.677, "c": 6.491}, "sites": [["Ni", "4i", 0, 0.5, 0.2835], ["Pd", "1a", 0, 0, 0], ["Al", "1c", 0.5, 0.5, 0], ["As", "1b", 0, 0, 0.5]], "relaxed_in": "r²SCAN", "starting_structure": "a calculated one from the Open Quantum Materials Database"}, "values": {"sites": {"Ni": {"Vzz_1e21_V_per_m2": 0.86, "asymmetry": 0.73, "isotope": "61Ni", "quadrupole_coupling_size_MHz": 3.37, "highest_NQR_line_MHz": 1.82}, "Pd": {"Vzz_1e21_V_per_m2": null}, "Al": {"Vzz_1e21_V_per_m2": -0.12, "asymmetry": 0.0, "isotope": "27Al", "quadrupole_coupling_size_MHz": 0.43, "highest_NQR_line_MHz": 0.129}, "As": {"Vzz_1e21_V_per_m2": 3.26, "asymmetry": 0.0, "Vzz_axis": "along c", "isotope": "75As", "quadrupole_coupling_size_MHz": 24.5, "highest_NQR_line_MHz": 12.3}}}, "ground_state": {"method": "r²SCAN", "program": "our DFT code", "energy_above_hull_meV_per_atom": 11, "magnetic_order": "none"}, "notes_on_the_results": {"notes": ["In 10²¹ V/m², Vzz comes out as −4.68 (asymmetry 0.00) at Pd. That isn't given as a value, since it's what is left of large parts that cancel, on which our codes have disagreed.", "By Löwdin's projections, As's p orbital along the axis of Vzz holds 1.27 electrons, and the two across it 1.32 each on average. These counts move charge from anions to cations, so they compare only between sites with like neighbours, and to about 0.03 electron. In our tests an imbalance of under 0.2 electron followed the gradient poorly.", "At Ni and Al, a coarser mesh of k-points may change the gradient by up to a quarter, or by 0.04 × 10²¹ V/m² where it is small."]}, "run_times": {"this_property": ["Our DFT code, r²SCAN single point with electric field gradients (7 atoms, 4,356 k-points): 14 s on 16 vCPUs (AMD EPYC).", "Our DFT code, r²SCAN single point with electric field gradients (7 atoms, 2,016 k-points): 26 s on 4 vCPUs (AMD EPYC).", "Our DFT code, r²SCAN single point (7 atoms, 968 k-points): 21 s on 4 vCPUs (AMD EPYC).", "Together these used 6.9 vCPU-minutes."]}}